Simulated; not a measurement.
{"formula": "MoPd6Al", "space_group": "P4/mmm", "property": "magnetocrystalline anisotropy and orbital moments", "method": {"name": "r²SCAN with spin–orbit coupling, in the projected form, by second variation, summed by tetrahedra", "program": "dft", "known_error": "On 20 ferromagnetic metals in our tests, given their measured structures and orders, it had the measured easy direction for 16 and the anisotropy constant within a factor of two for 10, but another order can reverse its sign. r²SCAN has no unique form for spins that can tilt. On 60 random magnets with small cells, in the DFT code but with smearing, older PAW data and coarser k-meshes, the spin–orbit part in its multicollinear form, which we trust less, differed from the projected form's by a median of 21%, and had the other sign for 6. In the projected form, second variation came within 10% of self-consistent runs for 56 of the 58 of those that had both."}, "notes": ["In the calculated order, spins are parallel out to 5.50 Å, and opposed in 1/3 of the Mo–Mo pairs at 7.78 Å and in half at 8.70 Å. The real crystal's pattern can be another.", "The anisotropy is for 0 K, and includes the dipolar energy. We haven't tested the orbital moments against measurements.", "An element's sites are numbered as they come in the structure.", "The remaining notes are on the crystal's structure and ground state.", "r²SCAN can give a metal moments that are too large, or that the real one lacks, and can choose the wrong order."], "caution": "Some of these results are doubtful; see the notes after them.", "values": {"anisotropy_constant_MJ_per_m3": 0.11, "anisotropy_energy_meV_per_magnetic_atom": 0.079, "easy_axis": "c", "direction_is_clear_of_the_k_point_error": true, "orbital_moments_μB": {"spins along c": {"Mo": -0.014, "Pd1": -0.007}, "spins along a": {"Mo": -0.025, "Pd1": -0.001}}}, "structure": {"cell": {"a": 3.888, "c": 7.79}, "sites": [["Mo", "1a", 0, 0, 0], ["Pd", "1c", 0.5, 0.5, 0], ["Pd", "1d", 0.5, 0.5, 0.5], ["Pd", "4i", 0, 0.5, 0.2491], ["Al", "1b", 0, 0, 0.5]], "relaxed_in": "r²SCAN", "starting_structure": "a calculated one from the Alexandria database"}, "ground_state": {"method": "r²SCAN", "program": "dft", "energy_above_hull_meV_per_atom": 47, "magnetic_order": "antiferromagnetic"}, "notes_on_the_results": {"notes": ["Spin–orbit coupling is added to the collinear state by second variation. In r²SCAN the spin moments within atomic spheres are Mo ±1.01, Pd1 ±0.03 μB.", "The easy axis is c. Spins at right angles to it, along a, cost 0.079 meV per magnetic atom more, so K = 0.108 MJ/m³, to within about 0.020 from the k-points and how they are summed.", "In meV per magnetic atom, the energy along a less that along c is made of +0.060 from spin–orbit coupling in second variation with smearing, +0.029 from removing the smearing and −0.010 from the dipolar fields between the atoms (without a sample's shape). Half the change in each element's spin–orbit energy is Mo −0.223, Pd +0.252, Al +0.000. That splits what two elements cause together equally between them, and would add up to the first part if second order were exact.", "Orbital moments are means over a site's atoms, projected on orthogonalised (Löwdin) atomic orbitals, in second variation, and positive where parallel to the atom's spin.", "The elements' parts nearly cancel, so second variation may be far off a self-consistent result.", "The dipolar part is summed over the spin density of the run without spin–orbit coupling. It leaves out each atom's field on itself, taking an atom to be all the points that lie nearest to it. With touching spheres as the atoms, it would be −0.009 meV per magnetic atom, in place of −0.010.", "In its projected form, r²SCAN sees the spin density only along the direction that is being tested, so a tilt of the spins away from that direction has no exchange field.", "By the DFT code's own check, second variation's spin–orbit part may be off even in sign, through terms of higher order in the coupling or too coarse a k-mesh.", "The finest k-mesh has 1,600 points. The directions' energies are summed on it by tetrahedra, which have no smearing but converge more slowly with the k-mesh. The density, the spin and orbital moments and the elements' shares have a Gaussian smearing of 0.1 eV. The PAW data and the cutoff, of 495 eV, are the defaults of the DFT code."]}, "run_times": {"this_property": ["r²SCAN single point (16 atoms, 200 k-points, spin-polarised): 42 s on 8 vCPUs (Intel Xeon).", "NumPy and SciPy, dipolar sum over the spin density: 10 s on 8 vCPUs (Intel Xeon).", "r²SCAN single point with force-theorem magnetic anisotropy, continued from the converged state (16 atoms, 200 k-points, 1,600-point k-mesh for the non-self-consistent bands, spin-polarised): 7.0 min on 8 vCPUs (Intel Xeon).", "Together these used 63 vCPU-minutes."]}}